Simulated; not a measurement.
{"formula": "Sr6Se5S", "space_group": "C2/m", "property": "Seebeck coefficient against doping and temperature", "of": {"carriers": "holes"}, "method": {"name": "Boltzmann equation at a constant relaxation time, on HSE06's bands with spin–orbit coupling, as our own script fitted them to its levels and r²SCAN's", "program": "The DFT code and BoltzTraP2 26.3.1", "known_error": "In our only tests with gaps over 1 eV in r²SCAN, on three oxides and TiCoSb, whose gaps reach 2.2 eV, it fell short of all 14 measured coefficients, typically by a third."}, "notes": ["BoltzTraP2 interpolated the bands from 405 k-points that symmetry leaves distinct, and misses further points near the edges by about 2 meV.", "Each mass is that of one parabolic band with as many holes and the same conductivity or Seebeck coefficient.", "The values without an axis are for grains of all orientations side by side. In so low a symmetry the axes are the conductivity's principal ones, which are found anew at each doping and temperature.", "While one sign of carrier conducts, the coefficient depends on how the relaxation time changes with energy, and not on its length. The second set of values has scattering in proportion to the density of states, which in doped crystals missed measurements by more, nearly always falling short, and sometimes had the wrong sign.", "The highest power factor is sought among the dopings of 10¹⁷ to 10²¹ per cm³ that give the coefficient the carriers' own sign, and leave the Fermi level within 0.5 eV of the gap.", "Doping only moves the Fermi level in the static crystal's bands, which is crude at 10²¹ per cm³. Phonon drag and polarons are left out, and whether the crystal can be so doped or so heated isn't calculated.", "The remaining notes are on the crystal's structure and ground state.", "The gap in r²SCAN+rVV10 is typically 20 to 30% too narrow, by our tests."], "structure": {"cell": {"a": 7.6, "b": 13.162, "c": 7.598, "beta": 109.48}, "sites": [["Sr", "4i", 0.2546, 0, 0.7468], ["Sr", "8j", 0.2464, 0.3361, 0.7473], ["Se", "2a", 0, 0, 0], ["Se", "4g", 0, 0.3324, 0], ["Se", "4h", 0, 0.1666, 0.5], ["S", "2d", 0, 0.5, 0.5]], "relaxed_in": "r²SCAN+rVV10", "starting_structure": "a calculated one from the Alexandria database"}, "values": {"net_doping_per_cm3": [1e+18, 1e+19, 1e+20, 1e+21], "seebeck_coefficient_microvolt_per_K": {"300 K": [503, 307, 131, 39], "600 K": [597, 400, 211, 77], "900 K": [657, 459, 266, 110]}, "seebeck_coefficient_with_scattering_by_density_of_states_microvolt_per_K": {"300 K": [448, 255, 88, 8], "600 K": [537, 340, 153, 22], "900 K": [589, 391, 199, 41]}, "seebeck_coefficient_by_axis_microvolt_per_K": {"best conducting": {"300 K": [503, 307, 131, 40], "600 K": [597, 400, 210, 77], "900 K": [656, 459, 266, 108]}, "second": {"300 K": [502, 306, 131, 38], "600 K": [597, 400, 211, 78], "900 K": [657, 460, 267, 111]}, "third": {"300 K": [503, 307, 131, 39], "600 K": [597, 399, 210, 78], "900 K": [657, 459, 267, 111]}}, "conductivity_over_relaxation_time_1e18_per_ohm_m_s": {"300 K": [0.039, 0.39, 3.7, 27], "600 K": [0.035, 0.35, 3.4, 26], "900 K": [0.031, 0.31, 3.0, 24]}, "conductivity_over_relaxation_time_by_axis_1e18_per_ohm_m_s": {"best conducting": {"300 K": [0.039, 0.39, 3.8, 28], "600 K": [0.035, 0.35, 3.4, 26], "900 K": [0.031, 0.31, 3.0, 24]}, "second": {"300 K": [0.039, 0.39, 3.7, 27], "600 K": [0.035, 0.35, 3.4, 26], "900 K": [0.031, 0.31, 3.0, 24]}, "third": {"300 K": [0.039, 0.39, 3.7, 27], "600 K": [0.035, 0.35, 3.4, 26], "900 K": [0.031, 0.31, 3.0, 24]}}, "fermi_level_below_the_valence_band_top_eV": {"300 K": [-0.09, -0.02, 0.06, 0.28], "600 K": [-0.23, -0.11, 0.03, 0.26], "900 K": [-0.4, -0.22, -0.03, 0.24]}, "conductivity_mass_in_electron_masses": {"300 K": [0.72, 0.73, 0.76, 1.0], "600 K": [0.8, 0.8, 0.83, 1.1], "900 K": [0.9, 0.9, 0.93, 1.2]}, "seebeck_mass_in_electron_masses": {"300 K": [1.1, 1.1, 1.1, 1.3], "600 K": [1.1, 1.1, 1.1, 1.3], "900 K": [1.2, 1.2, 1.2, 1.3]}, "highest_power_factor_over_relaxation_time_1e10_W_per_m_K2_s": {"300 K": 6.4, "600 K": 17, "900 K": 30}, "doping_at_that_power_factor_per_cm3": {"300 K": 9e+19, "600 K": 3e+20, "900 K": 6e+20}, "seebeck_coefficient_at_that_power_factor_microvolt_per_K": {"300 K": 138, "600 K": 136, "900 K": 138}, "gap_of_these_bands_eV": 2.97}, "ground_state": {"method": "r²SCAN+rVV10", "program": "dft", "energy_above_hull_meV_per_atom": 4, "magnetic_order": "none"}, "notes_on_the_results": {"notes": ["The bands are r²SCAN's, corrected by a fit to HSE06's own levels at 38 k-points. Near the edges the fit misses a point that is left out of it by about 5 meV, on average.", "The bands have a gap of 2.97 eV, against a gap of 2.55 eV in r²SCAN with spin–orbit coupling.", "Within 0.3 eV of their top, the valence bands have maxima at Γ (one valley, shared by 2 bands)."]}, "run_times": {"this_property": ["r²SCAN single point, 2 runs (12 atoms): 12 s (3×3×3 k-mesh) and 25 s (5×5×5 k-mesh) on 4 vCPUs (AMD EPYC).", "r²SCAN single point with band energies (12 atoms, 3×3×3 k-mesh, bands at 77 k-points): 13 s on 16 vCPUs (AMD EPYC).", "r²SCAN single point with band energies, 2 runs (12 atoms, 3×3×3 k-mesh): 18 s (bands at 17 k-points) and 20 s (bands at 27 k-points) on 4 vCPUs (AMD EPYC).", "r²SCAN+SOC single point with band energies, 7 runs (12 atoms, 3×3×3 k-mesh): from 14 s (bands at 8 k-points) to 89 s (bands at 102 k-points) on 16 vCPUs, summing to 4.9 min.", "Gaussian-process model of a hybrid's correction to the bands, 3 runs: 2 s each on 4 vCPUs (AMD EPYC), summing to 6 s.", "HSE06+SOC single point with band energies, 3 runs (12 atoms, 18 k-points, light settings): from 96 s to 2.7 min (both of those: bands at 9 k-points) on 32 vCPUs (Intel Xeon), summing to 6.2 min.", "BoltzTraP2, band interpolation and Boltzmann transport (12 atoms, 12 bands, 405 irreducible k-points): 5 s on 4 vCPUs (AMD EPYC).", "BoltzTraP2, band interpolation and search for valleys (12 atoms, 12 bands, 405 irreducible k-points): 3 s on 4 vCPUs (AMD EPYC).", "Together these used 4.8 vCPU-hours."]}}